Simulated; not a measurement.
{"formula": "TeO2", "space_group": "P4_12_12", "property": "Pockels effect", "method": {"name": "r²SCAN perturbation theory for χ⁽²⁾, the Raman tensors, the Born charges and the vibrations at Γ, in a clamped cell at 0 K and at low optical frequency", "program": "The DFT code, with our own scripts for combining those by Veithen, Gonze and Ghosez's formula", "known_error": "In our tests on ten bulk crystals with gaps over 1.5 eV in r²SCAN, a main entry was typically 16% from the measured one and 0.6 to 1.3 times it, but three or four times off against films of AlN and GaN, and other entries were rougher."}, "notes": ["r is in Voigt's notation, with x, y and z along a, b and c. Symmetry gives the entries that aren't listed, and all change sign in the inverted crystal.", "Each largest value is over all polarisations of the light and directions of the field. The field's sense, which isn't given, is the one that makes r positive, and its parts' signs follow that.", "A field E changes the refractive index n by −n³rE/2.", "The values leave out spin–orbit coupling.", "The remaining notes are on the crystal's structure and ground state.", "The gap in r²SCAN is typically 20 to 30% too narrow, by our tests."], "caution": "Some of these results are doubtful; see the notes after them.", "structure": {"cell": {"a": 4.845, "c": 7.704}, "sites": [["Te", "4a", 0.0299, 0.0299, 0], ["O", "8b", 0.1389, 0.262, 0.184]], "relaxed_in": "r²SCAN", "starting_structure": "a calculated one from the Materials Project"}, "values": {"largest_r_pm_per_V": 0.51, "largest_n3r_pm_per_V": 5.92, "largest_n3r_over_the_permittivity_along_the_field_pm_per_V": 0.3, "of_the_largest_r": {"light_polarised": "at θ = 45° from z, at any φ", "field": "at θ = 90° from z and at the light's φ plus 90°", "electrons_part_pm_per_V": 0.0, "ions_part_pm_per_V": 0.51, "clamped_permittivity_along_the_field": 19.6, "vibrations_that_give_most": [{"frequency_cm-1": 116, "part_pm_per_V": 2.15, "kinetic_energy": "66% on O and 34% on Te"}, {"frequency_cm-1": 173, "part_pm_per_V": -2.01, "kinetic_energy": "62% on Te and 38% on O"}]}, "r_pm_per_V": {"r41": -0.51}, "electrons_parts_pm_per_V": {"r41": 0.0}, "ions_parts_pm_per_V": {"r41": -0.51}, "refractive_indices_for_light_polarised": {"across c": 2.19, "along c": 2.331}}, "measured": ["Measured: refractive index 2.26 (in the basal plane).", "Measured: refractive index 2.352 (tetragonal, at 1000 nm, along c).", "Measured: refractive index 2.274 (paratellurite, single crystal, at 589.3 nm, in the basal plane).", "Measured: refractive index 2.3479 (single crystal, at 1060 nm, along c, 273 K, 0 °C value of a linear temperature fit).", "Measured: refractive index 2.4315 (paratellurite, single crystal, at 404.7 nm, in the basal plane).", "Measured: refractive index 2.4295 (tetragonal, at 589 nm, along c)."], "ground_state": {"method": "r²SCAN", "program": "dft", "energy_above_hull_meV_per_atom": 0, "magnetic_order": "none"}, "notes_on_the_results": {"notes": ["The electrons' response keeps r²SCAN's own gap, which is about 3.5 eV on its k-mesh, though a mesh can miss the band edges. The cell is clamped, as above its acoustic resonances, so the part that a piezoelectric strain adds is left out.", "An error of 0.06 eV/Å² in the force constants could change the largest r by up to about 0.16 pm/V.", "The product n³r is largest for about the same light and field as r.", "The ratio of n³r to the clamped permittivity along the field is largest for about the same light and field as r.", "The remaining notes are on the crystal's structure and ground state.", "The crystal's relaxation began in space group P2_12_12_1 with 12 atoms in the primitive cell, and ended within 0.03 Å of the higher symmetry of space group P4_12_12."]}, "run_times": {"this_property": ["r²SCAN DFPT Raman tensors and χ⁽²⁾ with their ground state (12 atoms, 32 k-points, 144-point k-mesh for the field's response in a reduced basis): 5.4 min on 16 vCPUs (Intel Xeon).", "r²SCAN DFPT Γ-point phonons, permittivity and Born charges with their ground state (12 atoms, 75 k-points, 144-point k-mesh for the field's response in a reduced basis): 5.7 min on 16 vCPUs (AMD EPYC).", "Together these used 2.9 vCPU-hours."]}}